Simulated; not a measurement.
{"formula": "YCu3Se3", "space_group": "R-3", "property": "orbital make-up of the electronic states", "method": {"name": "r²SCAN, with Löwdin's projections of the states", "program": "our DFT code", "known_error": "In our tests on 61 crystals, our DFT code and VASP agreed within 0.05 eV on a centre and 1 point on a share nine times in ten, but another choice of orbitals often changes a share by 10 to 60% of itself, and typically moves a centre by 0.1 eV, or by 0.3 for an early metal's d and 0.7 for a metal's p."}, "notes": ["Our DFT code projects the states on free atoms' orbitals, made orthogonal by Löwdin's method, and our own script averages over energy, so counts and shares are approximate.", "A shell's centre is the mean energy of the middle 80% of its filled states, over all its element's atoms, and its marks are the means around their 10% and 90% points. Its count includes its share of the bonds, so a formally empty shell has one too.", "Energies are from the valence-band top, and states are counted down to −12 eV, or −17 for Y 4d and Se 4p. A shell may have gaps between its marks, so its centre is a mean and needn't be a level. Weight in a distant band can pull a mark far out, and the centre too.", "The shares of the highest filled and the lowest empty state are means over any states that are degenerate with them. Those within 0.3 eV can differ, since a flatter band nearby can outweigh that state.", "The rest of the states lies in shells that aren't named, such as most elements' outer s, or in no orbital, as between the atoms. Most metals' empty p shells aren't projected on, so their neighbours' counts and shares take in part of that weight.", "The d shell of Y is wide enough to take in part of the neighbours' states, so its weight in the filled states can be too high.", "These states are calculated without spin–orbit coupling, which would split Se 4p.", "The remaining notes are on the crystal's structure and ground state.", "r²SCAN puts Cu's and Ag's filled d levels too high, so such a compound's gap is typically 0.6 to 1.1 eV too narrow, and can close."], "values": {"filled_shells": {"Y 4d": {"electrons_per_atom": 2.0, "centre_eV": null, "lower_mark_eV": null, "upper_mark_eV": -1.0}, "Cu 3d": {"electrons_per_atom": 9.8, "centre_eV": -2.33, "lower_mark_eV": -4.0, "upper_mark_eV": -1.1}, "Se 4p": {"electrons_per_atom": 4.8, "centre_eV": -4.01, "lower_mark_eV": -5.8, "upper_mark_eV": -0.9}}, "shares_within_0.3_eV_of_the_valence_band_top_percent": {"Se 4p": 53, "Cu 3d": 41, "Y 4d": 3, "the rest": 3}, "shares_within_0.3_eV_of_the_conduction_band_bottom_percent": {"Y 4d": 67, "Se 4p": 9, "Cu 3d": 7, "the rest": 16}, "shares_of_the_highest_filled_state_percent": {"Se 4p": 60, "Cu 3d": 38, "the rest": 1}, "shares_of_the_lowest_empty_state_percent": {"Y 4d": 74, "Se 4p": 8, "Cu 3d": 7, "the rest": 11}}, "structure": {"cell": {"a": 6.95, "c": 19.821}, "sites": [["Y", "6c", 0, 0, 0.1663], ["Cu", "18f", 0.004, 0.3537, 0.6257], ["Se", "18f", 0.0018, 0.3246, 0.4175]], "relaxed_in": "r²SCAN", "starting_structure": "a calculated one from the Materials Project"}, "ground_state": {"method": "r²SCAN", "program": "our DFT code", "energy_above_hull_meV_per_atom": 17, "magnetic_order": "none"}, "notes_on_the_results": {"notes": ["Part of Y 4d lies far down, among the s bands, which pull its lower mark down to −11.4 eV, and can pull its centre too, which comes out at −3.92 eV, so neither is given as a value."]}, "run_times": {"this_property": ["Our DFT code, r²SCAN single point with density of states (14 atoms, 5×5×5 k-mesh, 10×10×10 k-mesh for the density of states): 40 s on 16 vCPUs (AMD EPYC)."]}}